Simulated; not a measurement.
{"formula": "BaMo3O10", "space_group": "P2_1/c", "property": "large polarons", "method": {"name": "r²SCAN, by Fröhlich's model and Feynman's solution of it, from the band masses, the Born charges and the vibrations at Γ", "program": "dft", "known_error": "In our tests on six simple semiconductors and halides, the electrons' coupling lay within 20% of the value that follows from measurements in five (listed by Devreese, arXiv:cond-mat/0004497) and was half of it in CuCl (whose measured phonon we took from memory), and holes, edges of d or f bands and compounds of Pb, Bi or Po weren't tested."}, "notes": ["Masses are in electron masses, at the polar phonons' energy from each band edge, and α is the Fröhlich coupling. The model leaves out short-range forces, which can trap a carrier whatever its α.", "Here k is in the reciprocal vectors of the cell that is given.", "The remaining notes are on the crystal's structure and ground state.", "The gap in r²SCAN is typically 20 to 30% too narrow, by our tests."], "structure": {"cell": {"a": 7.063, "b": 7.571, "c": 15.136, "beta": 106.34}, "sites": [["Ba", "4e", 0.1779, 0.1276, 0.3165], ["Mo", "4e", 0.2817, 0.1371, 0.6002], ["Mo", "4e", 0.3296, 0.6474, 0.6348], ["Mo", "4e", 0.3479, 0.6276, 0.4148], ["O", "4e", 0.1068, 0.1468, 0.6607], ["O", "4e", 0.111, 0.6113, 0.6617], ["O", "4e", 0.1464, 0.1297, 0.4877], ["O", "4e", 0.189, 0.6153, 0.3066], ["O", "4e", 0.1961, 0.636, 0.4909], ["O", "4e", 0.3439, 0.6127, 0.1195], ["O", "4e", 0.3663, 0.1205, 0.1149], ["O", "4e", 0.4318, 0.1128, 0.929], ["O", "4e", 0.4332, 0.6394, 0.9157], ["O", "4e", 0.4953, 0.135, 0.7577]], "relaxed_in": "r²SCAN", "starting_structure": "a calculated one from the Materials Project"}, "values": {"electron_frohlich_coupling": 4.72, "electron_polaron_binding_meV": 239, "electron_polaron_mass_m_e": null, "hole_frohlich_coupling": null, "hole_polaron_binding_meV": null, "hole_polaron_mass_m_e": null, "mean_longitudinal_polar_phonon_meV": 50}, "ground_state": {"method": "r²SCAN", "program": "dft", "energy_above_hull_meV_per_atom": 6, "magnetic_order": "none"}, "notes_on_the_results": {"notes": ["ε∞ is 4.38 and ε₀ is 22.0, and 1/ε∞ − 1/ε₀, as a mean over directions, is 0.178. The longitudinal polar modes that screen most lie between 14 and 120 meV. One mean stands for them only roughly.", "Electrons, at Γ: the conductivity mass is 1.7, and α uses ⟨√m⟩² = 2.1. Summed over the polar modes, α is 4.72, and with a mean phonon of 47 meV the length √(ħ/2mω) is 6.3 Å. The polaron is bound by 239 meV, and its mass is 8.9. With the band's anisotropy, the coupling adds to the polaron's mass, to first order, as α = 6.39 would in a round band. By direction and band, the masses run from about 0.66 to 14 or more, so one mass stands for them only roughly. The polaron's mass counts as no value, since at so strong a coupling it rises steeply with any error in α, and the carrier may trap itself.", "Holes, at the zone-boundary point k = (0.5, 0, 0): the conductivity mass is 14, and α uses ⟨√m⟩² = 11. Summed over the polar modes, α is 10.41, and with a mean phonon of 50 meV the length √(ħ/2mω) is 2.7 Å. The polaron is bound by 720 meV, and its mass is 2100. By direction and band, the masses run from about 5.3 to 17 or more, so one mass stands for them only roughly. The polaron's binding and mass are unsure, since so strongly coupled a carrier may well trap itself and hop, which a large polaron's model doesn't describe. Many carriers would lie further from the edge than the band was followed, so the conductivity mass and the polaron's mass are rough. None of these numbers for the holes counts as a value, since in r²SCAN another valley at a point near k = (0, 0.39, 0), or a flat stretch of the band, lies within 0.05 eV of their edge, and the model leaves that out.", "Each band within 0.12 eV of an edge is calculated out to 0.4 Å⁻¹ from it, and interpolated smoothly between the calculated directions. The conductivity mass is from the carriers' mean squared speed in those bands, by Boltzmann's weights. Their kT is set to two fifths of the phonons' energy, so that a parabolic band's current would be carried at that energy.", "For the coupling and the range of masses, a band is taken as a parabola in each direction, which understates α and the polaron's mass where it flattens further out. Where it doesn't reach the phonons' energy, the parabola is fitted where it comes nearest to that, and is rough. In the coupling, a split-off band counts by its Boltzmann factor at 300 K, or is left out if it's over 0.04 eV away and flat in some direction. A polaron's mass is the conductivity mass times the factor that Feynman's whole solution gives for the ellipsoid that best fits its band.", "The remaining notes are on the crystal's structure and ground state.", "The crystal's relaxation began in space group P2_1 with 56 atoms in the primitive cell, and ended within 0.03 Å of the higher symmetry of space group P2_1/c."]}, "run_times": {"this_property": ["r²SCAN DFPT Γ-point phonons, permittivity and Born charges with their ground state (56 atoms, 24 k-points, further k-points of its own for the field's response): 14 min on 16 vCPUs (AMD EPYC).", "r²SCAN single point with band energies, 5 runs (56 atoms, 18 k-points): from 23 s (bands at 6 k-points) to 2.0 min (bands at 105 k-points) on 16 vCPUs (AMD EPYC), summing to 5.1 min.", "Together these used 5.1 vCPU-hours."]}}